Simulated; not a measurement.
{"formula": "Pu2TcIn", "space_group": "P4/mmm", "property": "Bader charges", "method": {"name": "r²SCAN, with Bader's analysis of the density", "program": "our DFT code", "known_error": "In our tests on over 100 crystals, our DFT code's and VASP's mean charges of an element differed by 0.01 e in the median, and by about 0.3 e at most, in perchlorates, where our DFT code's match a calculation with all the electrons."}, "notes": ["A Bader charge is not an oxidation state: in a salt it's usually smaller, and in an alloy it also counts how the atoms share the space.", "Our own script averages the atoms' charges, and gives any maximum of the density on a bond between two like atoms of a non-metal or metalloid to those atoms.", "Electrons between the atoms, as in an electride, count as an atom's unless the density has a maximum there.", "The values leave out spin–orbit coupling.", "The remaining notes are on the crystal's structure and ground state.", "A partly filled 5f shell has several states in r²SCAN, and a calculation can end in one that is up to 0.1 eV per atom above the lowest, with another gap and another ranking of the magnetic orders. In our tests, r²SCAN's volumes for metals with moments on plutonium ran from 6% too small to 10% too large.", "The ground state's moments on plutonium are the spins alone, without the orbital moments that spin–orbit coupling brings. The real moments on plutonium, and their order, may be quite different, and in many such metals they vanish.", "DFT can miss strong correlation in the 5f bands of plutonium, so the real states at the Fermi level may be quite different.", "r²SCAN can give a metal moments that are too large, or that the real one lacks, and can choose the wrong order."], "values": {"mean_charges_e": {"Pu": 0.7, "Tc": -0.87, "In": -0.54}, "mean_basin_volumes_Å3": {"Pu": 21.9, "Tc": 20.1, "In": 27.1}}, "structure": {"cell": {"a": 3.196, "c": 8.917}, "sites": [["Pu", "2g", 0, 0, 0.2113], ["Tc", "1c", 0.5, 0.5, 0], ["In", "1d", 0.5, 0.5, 0.5]], "relaxed_in": "r²SCAN", "starting_structure": "a calculated one from the Open Quantum Materials Database"}, "ground_state": {"method": "r²SCAN", "program": "our DFT code", "energy_above_hull_meV_per_atom": 77, "magnetic_order": "antiferromagnetic"}, "run_times": {"this_property": ["Our DFT code, r²SCAN single point with Bader charges (8 atoms, 1,156 k-points, spin-polarised): 80 s on 16 vCPUs (Intel Xeon)."]}}